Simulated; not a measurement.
{"film": "amorphous Ga–Zn oxide (Ga:Zn = 2:1)", "defect": "an oxygen vacancy", "method": "Plane-wave PAW DFT in VASP 6.6.1, with the potentials In_d, Ga_d_GW, Zn, O and H, at 450 eV, in a periodic amorphous cell of about 72 metal atoms, made self-consistent at the one k-point (¼, ¼, ¼). Each run begins with a rough one in PBEsol, which in a charged cell gives a BRMIX warning, as it starts from neutral atoms. Every run is a single point at a structure that r²SCAN relaxed in our DFT code, in a cell that a learned potential had quenched. A defect's structure is a minimum from a search about one site. It needn't be the lowest there, nor its charge the stable one. The cell has one defect for about 100 O, and a uniform background cancels any charge. Its O are matched to the perfect film's by the least movement, which also names any vacant site, and a distance from the defect is from the nearest of that site and its H. The O K edge is the absorption of X-rays by one O's 1s electron, in the dipole approximation, as the mean of three polarisations. The cell is made self-consistent, without spin, with a whole 1s electron or half of one taken from that O and from the cell, in the meta-GGA r²SCAN or LAK. With that density held, the empty levels are found at four special k-points. A line's energy is its level, plus the cost in total energy of the whole hole in the same functional, plus one constant for each method, which puts crystalline ZnO's highest peak at 537.6 eV, the median of seven published spectra, which span 1.1 eV. Lines are Gaussians, 1 eV wide at half height, and there are no vibrations or excitations of a second electron. Everything is for 528 to 548 eV. The edge is where the cross-section first reaches 0.25 Mb, the mean energy is weighted by it, and a peak is a maximum that stands out by 3% of the highest. An initial-state shift is the depth of r²SCAN's 1s level with no hole, less the mean in the perfect cell. For that, the levels of the half of the atoms that lie furthest from the defect are aligned with the perfect cell's. The O is the hydroxyl's, or at a vacancy the one within 4 Å whose level the vacancy changes most, up or down. It's compared with the O at the same site of the perfect film. A film's spectrum would be the mean over all its O. In, Ga and Zn count as bonded to O within 2.65, 2.35 and 2.5 Å, and to H within 2.45, 2.2 and 2.25, and H to O within 1.3.", "film's_making": "The film is modelled by 8 cubic, periodic and stoichiometric cells of 168 atoms, with no surface and no hydrogen of their own. A learned potential cooled each from a melt, at 10 K/ps from 1,900 to 700 K, at no pressure. r²SCAN relaxed the cells to zero pressure, though a cube keeps a shear stress of about 1 GPa, and aged them: it put a vacancy (neutral, and +2) or a proton at each O, or a hydride beside each metal atom, relaxed, undid that and relaxed again, and kept any form that was over 0.04 eV lower with no O–O or metal–metal bond. A wider search can still find lower ones. A sputtered or ALD film isn't made so, and its structure may differ.", "known_errors": "At three sites in r²SCAN with a whole hole, a 3×3×3 mesh in place of the four k-points changed the cross-section by 1% on average, and moved the edge and peaks by at most 0.1 eV, though a faint peak can come or go. No larger cell was tried, and no second code has repeated a spectrum.", "lab_check": "Six measured peaks of crystalline β-Ga₂O₃, In₂O₃ and Mg(OH)₂ were compared with our nearest ones. On the scale that we had fixed beforehand, from the highest peaks of ZnO and MgO, r²SCAN's with a whole hole were 1.0 eV off on average, or 30% of the peaks' spacing, which misses our bar of 15%. That matched different peaks of MgO, so after seeing the spectra we set the scale here on ZnO alone. On it the miss is 0.5 eV (15%) with a whole hole in either functional, which is no fresh test. Half a hole does as well on the oxides, but gives no separate first peak in the hydroxide. The heights weren't checked, and we found no measured spectrum of a film like these or of a defect.", "series": "O K edges: oxygen vacancies in amorphous Ga–Zn oxide (Ga:Zn = 2:1)", "cell": {"name": "cell 2, site 149", "atoms_with_no_defect": "Ga48 Zn24 O96", "side_Å": 12.77, "film's_density_g/cm³": 5.08}, "charge": "0", "metals_about_the_vacant_site_in_the_perfect_film": "Ga3", "atoms_within_4_Å_of_the_defect_or_described_below,_by_their_numbers_in_this_cell,_xyz_in_Å": "the vacant site: 0.00 0.00 0.00; Ga 7: -0.67 1.34 0.48; Ga 15: -1.06 -1.19 0.69; Ga 45: 1.82 -0.99 1.26; O 90: 0.01 2.27 -1.07; O 95: 1.84 -1.81 -0.43; O 102: 0.30 -1.53 2.12; Ga 25: 1.66 -0.95 -2.00; O 142: 2.35 0.73 1.34; O 108: -2.71 -0.99 -0.33; O 115: -0.02 -0.97 -2.74; O 144: -0.85 -2.88 -0.12; O 140: -0.06 2.37 1.93; O 85: -2.56 1.63 0.46; Zn 62: -2.11 -0.84 -2.12; O 73: 2.47 0.66 -2.20; Ga 40: 1.69 2.31 -1.81; O 113: -2.31 -1.01 2.27; Ga 33: -3.41 0.07 1.04; Zn 49: 0.84 -3.48 -0.55; Zn 64: -0.76 -0.47 3.64; Ga 10: 1.10 1.97 3.28", "about_this_form": ["The film doesn't go back once this defect is undone, so its changes include a lasting rearrangement."], "O": "atom 85", "is": "the most changed O within 4 Å", "neighbours_(and_how_many_O_each_metal_has)": "Ga at 1.87 Å (5 O), Ga at 1.92 Å (3 O), Zn at 1.93 Å (4 O)", "from_the_defect_Å": 3.07, "in_the_perfect_film": "Ga at 1.84 Å (4 O), Ga at 1.88 Å (5 O), Zn at 1.97 Å (4 O)", "moved_from_there_Å": 0.06, "initial-state_shift_in_r²SCAN_eV": -0.95, "of_which_the_change_from_the_perfect_film_eV": -0.48, "absorption_in_the_perfect_film": {"cross-section_in_Mb_at_every_0.5_eV_from_528_eV": {"r²SCAN, whole hole": "0.00 0.00 0.00 0.00 0.00 0.00 0.01 0.05 0.13 0.27 0.55 0.85 1.02 1.05 1.00 0.91 0.85 0.84 0.82 0.79 0.79 0.76 0.69 0.60 0.58 0.55 0.49 0.44 0.41 0.40 0.38 0.36 0.35 0.37 0.39 0.36 0.33 0.33 0.37 0.43 0.46", "r²SCAN, half a hole": "0.00 0.00 0.00 0.00 0.00 0.01 0.03 0.07 0.14 0.26 0.42 0.56 0.72 0.89 0.99 1.00 1.02 1.01 0.96 1.01 1.10 1.02 0.83 0.73 0.72 0.73 0.69 0.61 0.55 0.51 0.48 0.45 0.46 0.47 0.45 0.40 0.38 0.39 0.44 0.49 0.52", "LAK, whole hole": "0.00 0.00 0.00 0.00 0.00 0.00 0.02 0.06 0.15 0.33 0.61 0.87 1.01 1.04 0.99 0.86 0.83 0.83 0.77 0.73 0.73 0.71 0.63 0.56 0.55 0.53 0.46 0.41 0.41 0.40 0.37 0.37 0.36 0.38 0.38 0.34 0.32 0.33 0.38 0.42 0.44"}, "peaks_in_eV_(and_Mb)": {"r²SCAN, whole hole": "534.3 (1.05), 544.9 (0.39)", "r²SCAN, half a hole": "536.2 (1.03), 538.0 (1.10)", "LAK, whole hole": "534.4 (1.04)"}, "edge_eV": {"r²SCAN, whole hole": 532.43, "r²SCAN, half a hole": 532.46, "LAK, whole hole": 532.32}, "mean_energy_eV": {"r²SCAN, whole hole": 538.72, "r²SCAN, half a hole": 539.17, "LAK, whole hole": 538.67}}, "absorption_with_the_defect": {"cross-section_in_Mb_at_every_0.5_eV_from_528_eV": {"r²SCAN, whole hole": "0.00 0.00 0.00 0.00 0.00 0.01 0.05 0.13 0.26 0.44 0.63 0.78 0.81 0.83 0.80 0.74 0.76 0.85 0.95 1.02 0.96 0.72 0.54 0.49 0.53 0.60 0.60 0.48 0.40 0.34 0.32 0.33 0.34 0.35 0.36 0.36 0.36 0.41 0.47 0.49 0.49", "r²SCAN, half a hole": "0.00 0.00 0.00 0.00 0.02 0.04 0.09 0.16 0.27 0.42 0.55 0.62 0.72 0.82 0.82 0.79 0.80 0.83 0.98 1.27 1.31 1.01 0.72 0.63 0.70 0.78 0.74 0.63 0.50 0.42 0.42 0.43 0.43 0.42 0.41 0.40 0.43 0.49 0.52 0.56 0.55", "LAK, whole hole": "0.00 0.00 0.00 0.00 0.01 0.02 0.07 0.15 0.28 0.45 0.65 0.80 0.83 0.82 0.76 0.71 0.75 0.83 0.92 0.99 0.87 0.62 0.50 0.49 0.51 0.56 0.56 0.47 0.39 0.33 0.32 0.33 0.34 0.35 0.36 0.35 0.36 0.42 0.47 0.47 0.46"}, "peaks_in_eV_(and_Mb)": {"r²SCAN, whole hole": "534.6 (0.83), 537.6 (1.03), 540.7 (0.62)", "r²SCAN, half a hole": "537.8 (1.35), 540.6 (0.78)", "LAK, whole hole": "534.2 (0.83), 537.5 (0.99), 540.7 (0.57)"}, "edge_eV": {"r²SCAN, whole hole": 531.98, "r²SCAN, half a hole": 531.91, "LAK, whole hole": 531.89}, "mean_energy_eV": {"r²SCAN, whole hole": 538.81, "r²SCAN, half a hole": 539.11, "LAK, whole hole": 538.75}}, "change_from_the_perfect_film_eV": {"edge": {"r²SCAN, whole hole": -0.45, "r²SCAN, half a hole": -0.55, "LAK, whole hole": -0.43}, "mean energy": {"r²SCAN, whole hole": 0.09, "r²SCAN, half a hole": -0.05, "LAK, whole hole": 0.08}}, "run_times": ["r²SCAN ground state, with core levels and field gradients, in VASP, 2 runs (167 to 168 atoms): 451 to 625 s each on 16 vCPUs (AMD EPYC, Intel Xeon).", "r²SCAN single point with a core hole, and its absorption at that density, in VASP, 2 runs (167 to 168 atoms): 1,939 to 2,389 s each on 16 vCPUs (AMD EPYC).", "r²SCAN single point with half a core hole, and its absorption at that density, in VASP, 2 runs (167 to 168 atoms): 1,395 to 1,478 s each on 16 vCPUs (AMD EPYC).", "LAK single point with a core hole, and its absorption at that density, in VASP, 2 runs (167 to 168 atoms): 2,234 to 2,591 s each on 16 vCPUs (AMD EPYC).", "LAK ground state, with core levels and field gradients, in VASP, 2 runs (167 to 168 atoms): 470 to 652 s each on 16 vCPUs (AMD EPYC)."]}